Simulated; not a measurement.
{"formula": "K2BaMnV2O8", "space_group": "P-3m1", "property": "band gap", "method": {"name": "HSE06, without phonons or spin–orbit coupling", "program": "dft", "known_error": "In our tests on 44 magnetic insulators of 3d metals, HSE06 missed the measured gap, mostly an edge of absorption, by 0.7 eV on average, and was usually too wide."}, "notes": ["The least direct gap is taken within one spin.", "Excitations within a partly filled d shell can absorb light far below this gap.", "The remaining notes are on the crystal's structure and ground state.", "r²SCAN+U can choose the wrong magnetic order, or give one to a crystal that really has none."], "caution": "The crystal's structure or ground state is in some doubt; see the notes after the results.", "structure": {"cell": {"a": 5.707, "c": 7.367}, "sites": [["K", "2d", "1/3", "2/3", 0.3442], ["Ba", "1a", 0, 0, 0], ["Mn", "1b", 0, 0, 0.5], ["V", "2d", "1/3", "2/3", 0.7695], ["O", "2d", "1/3", "2/3", 0.9968], ["O", "6i", 0.1697, 0.8303, 0.6877]], "relaxed_in": "r²SCAN+U (U = 1.7 eV on Mn and 1 eV on V)", "starting_structure": "a measured one from the Crystallography Open Database"}, "values": {"band_gap_eV": 4.06, "gap_type": "between opposite spins", "valence_top_at": "A", "conduction_bottom_at": "Γ", "least_direct_gap_eV": 4.24, "least_direct_gap_at": "L", "sizes_of_the_largest_moments_within_atomic_spheres_μB": {"Mn": 4.25}}, "ground_state": {"method": "r²SCAN+U", "program": "dft", "energy_above_hull_meV_per_atom": 0, "band_gap_eV": 3.02, "magnetic_order": "ferromagnetic", "kind_of_order_is_decided_in_this_method": false}, "notes_on_the_results": {"notes": ["The valence top is in the majority spin, and the conduction bottom in the other.", "The remaining notes are on the crystal's structure and ground state.", "The magnetic order is undecided, since the lowest states are too close to rank with confidence.", "The gap depends on the order: in r²SCAN+U and on the same k-points, another state, with opposed spins and no net moment, has a gap that is 0.05 eV wider."]}, "run_times": {"this_property": ["HSE06 single point with band energies (14 atoms, 36 k-points, bands at 3 k-points, spin-polarised): 29 s on 16 vCPUs (Intel Xeon)."]}}